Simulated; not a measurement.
{"material": "Pt(001) on Si₂N₂O(010) (sinoite structure)", "family": "metal films on covalent crystals", "design": {"metal": "Pt(001)", "substrate": "Si2N2O(010)"}, "interface": "Pt(001) on Si₂N₂O(010) (sinoite structure)", "metal_structure": "fcc", "model": "A clean film on a clean face, at 0 K. It is strained to a common cell with at least six of its atoms to a layer, and never to a smaller one or a multiple of that, even where the two lattices match, so it usually meets the face at many different sites. The work of adhesion is the work to part them, or twice the metal's surface energy if that is less. The contact angle follows from it by the Young–Dupré equation.", "method": "r²SCAN+rVV10 with PAW at 450 eV, in the DFT code. The learned potential PET-MAD searched for the face's reconstruction and the film's placing, and DFT relaxed the lowest that it found, with the ceramic's lower half held and the film's outer layers rigid. There is no dipole correction. Each material's crystal and surface energy, and an insulator's band edges, were calculated once beforehand, and aren't among this design's timed runs.", "check_against_measurements": {"summary": "This method failed its check. The work of adhesion was compared with published wetting, mostly read at second hand. Nearly all is of liquid drops, whose works were divided by 0.78, the median ratio of the liquids' measured tensions to the calculated surface energies. On 27 pairs, changes were 0.65 J/m² off, where 0.45 was allowed and predicting none gives 0.61, and the values were 0.7 J/m² too high on average, perhaps because the measured faces were oxidised. Changes of metal on one crystal were 0.44 off, against 0.70, and changes of crystal 0.92, against 0.36. The angle was not scored, and the height and the barrier are unchecked. Only six of the listed crystals were compared, and no film of Sb, Bi or a compound.", "properties": {}}, "work_of_adhesion_J_per_m2": 2.37, "work_to_part_J_per_m2": 2.37, "work_to_part_before_sides_relax_J_per_m2": 3.9, "work_to_part_by_PET_MAD_J_per_m2": 1.74, "given_back_as_sides_relax_J_per_m2": {"film": 0.17, "ceramic": 1.35}, "contact_angle_degrees": 93, "metal_surface_energy_J_per_m2": 2.5, "ceramic_surface_energy_mean_of_both_faces_J_per_m2": 2.42, "first_layer_above_highest_ceramic_atom_angstrom": 1.6, "first_layer_to_nearest_ceramic_atom": {"Pt–N": {"least_angstrom": 2.03, "mean_angstrom": 2.62, "film_atoms": 17, "film_atoms_near_the_least": 8, "near_means_within_angstrom": 0.35}, "Pt–Si": {"least_angstrom": 2.27, "mean_angstrom": 2.8, "film_atoms": 17, "film_atoms_near_the_least": 9, "near_means_within_angstrom": 0.35}, "Pt–O": {"least_angstrom": 2.87, "mean_angstrom": 3.3, "film_atoms": 17, "film_atoms_near_the_least": 7, "near_means_within_angstrom": 0.35}}, "in_the_top_angstrom_of_a_cell_of_the_bare_face": "2 N, 2 O and 2 Si", "area_angstrom2": 128.9, "film_principal_strains": [0.0273, -0.0423], "angle_as_laid_between_film_shortest_in_plane_bond_and_face_shortest_repeat_degrees": 22.1, "k_mesh": [3, 2, 1], "electron_barrier_with_HSE06_edges_eV": 4.61, "ceramic_HSE06_gap_on_its_mesh_eV": 6.68, "barrier_range_over_the_middle_atoms_eV": 0.28, "barrier_definition": "The bulk's HSE06 conduction edge, lined up on the electrostatic potential at the slab's middle atoms, less the slab's r²SCAN+rVV10 Fermi level. The range is the span of those atoms' line-ups. That span is between single sites of a thin, relaxed slab, and isn't the mean's error. In 173 test designs the innermost atoms alone moved the mean by at most about 0.25 eV.", "bulk_HSE06_and_r2SCAN_edges_seconds_on_16_CPUs": 11, "crystals": ["Si₂N₂O is indexed in Cmc21, with a = 8.867 Å, b = 5.481 Å, c = 4.845 Å, as DFT relaxed it. It started from the Crystallography Open Database's entry 2000185, which PET-MAD relaxed first."], "structure_relaxed_by_PET_MAD": {"cell_angstrom": [[-8.867, 0.0, 0.0], [0.0, -14.535, 0.0], [0.0, 0.0, 25.751]], "elements": ["N", "N", "N", "N", "N", "N", "Si", "Si", "Si", "Si", "Si", "Si", "O", "O", "O", "O", "O", "O", "Si", "Si", "Si", "Si", "Si", "Si", "N", "N", "N", "N", "N", "N", "N", "N", "N", "N", "N", "N", "Si", "Si", "Si", "Si", "Si", "Si", "O", "O", "O", "O", "O", "O", "Si", "Si", "Si", "Si", "Si", "Si", "N", "N", "N", "N", "N", "N", "N", "N", "N", "N", "N", "N", "Si", "Si", "Si", "Si", "Si", "Si", "O", "O", "O", "O", "O", "O", "Si", "Si", "Si", "Si", "Si", "Si", "N", "N", "N", "N", "N", "N", "Pt", "Pt", "Pt", "Pt", "Pt", "Pt", "Pt", "Pt", "Pt", "Pt", "Pt", "Pt", "Pt", "Pt", "Pt", "Pt", "Pt", "Pt", "Pt", "Pt", "Pt", "Pt", "Pt", "Pt", "Pt", "Pt", "Pt", "Pt", "Pt", "Pt", "Pt", "Pt", "Pt", "Pt", "Pt", "Pt", "Pt", "Pt", "Pt", "Pt", "Pt", "Pt", "Pt", "Pt", "Pt", "Pt", "Pt", "Pt", "Pt", "Pt", "Pt", "Pt", "Pt", "Pt", "Pt", "Pt", "Pt", "Pt", "Pt", "Pt", "Pt", "Pt", "Pt", "Pt", "Pt", "Pt", "Pt", "Pt"], "positions_angstrom": [[-6.323, -5.568, 5.5], [-6.323, -0.723, 5.5], [-6.323, -10.413, 5.5], [-2.544, -5.568, 5.5], [-2.544, -0.723, 5.5], [-2.544, -10.413, 5.5], [-5.902, -7.06, 5.893], [-5.902, -2.215, 5.893], [-5.902, -11.905, 5.893], [-2.966, -7.06, 5.892], [-2.966, -2.215, 5.892], [-2.966, -11.905, 5.892], [-4.434, -7.669, 5.568], [-4.434, -2.824, 5.568], [-4.434, -12.514, 5.568], [-0.0, -4.967, 6.425], [-0.0, -0.122, 6.425], [-0.0, -9.812, 6.425], [-7.265, -9.708, 6.689], [-7.265, -4.863, 6.689], [-7.265, -0.018, 6.689], [-1.602, -9.708, 6.689], [-1.602, -4.863, 6.689], [-1.602, -0.018, 6.689], [-6.849, -8.028, 6.904], [-6.849, -3.183, 6.904], [-6.849, -12.873, 6.904], [-2.018, -8.028, 6.904], [-2.018, -3.183, 6.904], [-2.018, -12.872, 6.904], [-1.917, -5.59, 8.267], [-1.917, -0.745, 8.267], [-1.917, -10.435, 8.267], [-6.95, -5.59, 8.267], [-6.95, -0.745, 8.267], [-6.95, -10.435, 8.267], [-1.562, -7.266, 8.415], [-1.562, -2.42, 8.415], [-1.562, -12.11, 8.415], [-7.304, -7.265, 8.415], [-7.304, -2.42, 8.415], [-7.304, -12.11, 8.415], [0.0, -7.532, 8.77], [0.0, -2.687, 8.77], [0.0, -12.377, 8.77], [-4.436, -5.098, 9.074], [-4.437, -0.239, 9.214], [-4.424, -9.938, 9.174], [-2.846, -9.698, 9.52], [-2.882, -4.82, 9.463], [-2.844, -14.537, 9.537], [-6.01, -9.708, 9.5], [-5.992, -4.846, 9.489], [-6.027, -14.554, 9.528], [-2.457, -8.031, 9.646], [-2.55, -3.147, 9.616], [-2.445, -12.858, 9.698], [-6.402, -8.046, 9.642], [-6.355, -3.17, 9.644], [-6.389, -12.883, 9.656], [-6.268, -5.638, 10.999], [-6.461, -0.745, 11.052], [-6.387, -10.503, 10.98], [-2.542, -5.57, 10.983], [-2.536, -0.759, 11.058], [-2.485, -10.414, 11.067], [-5.98, -7.319, 11.145], [-6.064, -2.414, 11.199], [-5.963, -12.136, 11.153], [-2.867, -7.228, 11.116], [-2.889, -2.429, 11.178], [-2.825, -12.086, 11.212], [-4.408, -7.588, 11.34], [-4.473, -2.682, 11.502], [-4.399, -12.365, 11.412], [0.078, -5.266, 11.572], [-0.125, 0.215, 11.331], [-0.018, -9.679, 11.602], [-7.362, -9.765, 12.213], [-7.292, -4.902, 12.165], [-7.565, -14.444, 12.137], [-1.518, -9.514, 12.22], [-1.408, -4.849, 12.045], [-1.496, -14.568, 12.266], [-6.725, -8.179, 12.422], [-7.096, -3.213, 12.279], [-6.784, -12.901, 12.489], [-1.975, -7.842, 12.427], [-1.759, -3.2, 12.179], [-2.132, -12.94, 12.599], [-13.927, -16.694, 14.365], [-11.341, -15.726, 14.226], [-8.715, -14.988, 14.132], [-14.912, -14.154, 14.143], [-13.056, -19.299, 14.352], [-10.537, -18.328, 14.163], [-16.611, -17.473, 14.193], [-14.599, -22.584, 14.196], [-11.983, -21.957, 14.172], [-9.466, -20.928, 14.197], [-15.673, -20.102, 14.296], [-13.498, -25.213, 14.331], [-10.888, -24.48, 14.394], [-8.33, -23.507, 14.484], [-12.393, -13.234, 14.197], [-9.745, -26.884, 14.192], [-16.096, -25.947, 13.899], [-15.811, -15.796, 16.247], [-13.198, -14.941, 16.24], [-10.532, -14.163, 16.291], [-7.96, -13.258, 16.189], [-14.804, -18.431, 16.31], [-12.156, -17.526, 16.294], [-9.502, -16.733, 16.23], [-16.365, -21.804, 16.346], [-13.714, -21.057, 16.234], [-11.16, -20.091, 16.242], [-8.591, -19.273, 16.218], [-15.318, -24.461, 16.254], [-12.735, -23.566, 16.299], [-10.126, -22.658, 16.331], [-14.252, -26.979, 16.229], [-11.665, -26.161, 16.336], [-9.034, -25.334, 16.293], [-13.99, -16.726, 18.288], [-11.382, -15.871, 18.288], [-8.774, -15.016, 18.288], [-15.033, -14.162, 18.288], [-12.947, -19.291, 18.288], [-10.339, -18.436, 18.288], [-16.598, -17.581, 18.288], [-14.512, -22.711, 18.288], [-11.904, -21.856, 18.288], [-9.296, -21.001, 18.288], [-15.555, -20.146, 18.288], [-13.468, -25.276, 18.288], [-10.86, -24.421, 18.288], [-8.253, -23.566, 18.288], [-12.425, -13.306, 18.288], [-9.817, -26.986, 18.288], [-16.076, -26.131, 18.288], [-15.816, -15.871, 20.251], [-13.208, -15.016, 20.251], [-10.6, -14.161, 20.251], [-7.992, -13.306, 20.251], [-14.772, -18.436, 20.251], [-12.164, -17.581, 20.251], [-9.557, -16.726, 20.251], [-16.337, -21.856, 20.251], [-13.729, -21.001, 20.251], [-11.121, -20.146, 20.251], [-8.514, -19.291, 20.251], [-15.294, -24.421, 20.251], [-12.686, -23.566, 20.251], [-10.078, -22.711, 20.251], [-14.251, -26.986, 20.251], [-11.643, -26.131, 20.251], [-9.035, -25.276, 20.251]]}, "structure_relaxed_by_DFT": {"cell_angstrom": [[-8.867, 0.0, 0.0], [0.0, -14.535, 0.0], [0.0, 0.0, 25.751]], "elements": ["N", "N", "N", "N", "N", "N", "Si", "Si", "Si", "Si", "Si", "Si", "O", "O", "O", "O", "O", "O", "Si", "Si", "Si", "Si", "Si", "Si", "N", "N", "N", "N", "N", "N", "N", "N", "N", "N", "N", "N", "Si", "Si", "Si", "Si", "Si", "Si", "O", "O", "O", "O", "O", "O", "Si", "Si", "Si", "Si", "Si", "Si", "N", "N", "N", "N", "N", "N", "N", "N", "N", "N", "N", "N", "Si", "Si", "Si", "Si", "Si", "Si", "O", "O", "O", "O", "O", "O", "Si", "Si", "Si", "Si", "Si", "Si", "N", "N", "N", "N", "N", "N", "Pt", "Pt", "Pt", "Pt", "Pt", "Pt", "Pt", "Pt", "Pt", "Pt", "Pt", "Pt", "Pt", "Pt", "Pt", "Pt", "Pt", "Pt", "Pt", "Pt", "Pt", "Pt", "Pt", "Pt", "Pt", "Pt", "Pt", "Pt", "Pt", "Pt", "Pt", "Pt", "Pt", "Pt", "Pt", "Pt", "Pt", "Pt", "Pt", "Pt", "Pt", "Pt", "Pt", "Pt", "Pt", "Pt", "Pt", "Pt", "Pt", "Pt", "Pt", "Pt", "Pt", "Pt", "Pt", "Pt", "Pt", "Pt", "Pt", "Pt", "Pt", "Pt", "Pt", "Pt", "Pt", "Pt", "Pt", "Pt"], "positions_angstrom": [[-6.323, -5.568, 5.5], [-6.323, -0.723, 5.5], [-6.323, -10.413, 5.5], [-2.544, -5.568, 5.5], [-2.544, -0.723, 5.5], [-2.544, -10.413, 5.5], [-5.902, -7.06, 5.893], [-5.902, -2.215, 5.893], [-5.902, -11.905, 5.893], [-2.966, -7.06, 5.892], [-2.966, -2.215, 5.892], [-2.966, -11.905, 5.892], [-4.434, -7.669, 5.568], [-4.434, -2.824, 5.568], [-4.434, -12.514, 5.568], [-0.0, -4.967, 6.425], [-0.0, -0.122, 6.425], [-0.0, -9.812, 6.425], [-7.265, -9.708, 6.689], [-7.265, -4.863, 6.689], [-7.265, -0.018, 6.689], [-1.602, -9.708, 6.689], [-1.602, -4.863, 6.689], [-1.602, -0.018, 6.689], [-6.849, -8.028, 6.904], [-6.849, -3.183, 6.904], [-6.849, -12.873, 6.904], [-2.018, -8.028, 6.904], [-2.018, -3.183, 6.904], [-2.018, -12.872, 6.904], [-1.917, -5.59, 8.267], [-1.917, -0.745, 8.267], [-1.917, -10.435, 8.267], [-6.95, -5.59, 8.267], [-6.95, -0.745, 8.267], [-6.95, -10.435, 8.267], [-1.562, -7.266, 8.415], [-1.562, -2.42, 8.415], [-1.562, -12.11, 8.415], [-7.304, -7.265, 8.415], [-7.304, -2.42, 8.415], [-7.304, -12.11, 8.415], [0.0, -7.532, 8.77], [0.0, -2.687, 8.77], [0.0, -12.377, 8.77], [-4.432, -5.102, 9.053], [-4.436, -0.25, 9.212], [-4.419, -9.95, 9.166], [-2.845, -9.702, 9.514], [-2.884, -4.822, 9.452], [-2.846, -14.54, 9.53], [-6.002, -9.711, 9.489], [-5.982, -4.848, 9.475], [-6.024, -14.553, 9.516], [-2.461, -8.034, 9.644], [-2.559, -3.147, 9.613], [-2.45, -12.858, 9.699], [-6.389, -8.045, 9.638], [-6.343, -3.166, 9.64], [-6.383, -12.882, 9.653], [-6.24, -5.634, 10.995], [-6.462, -0.735, 11.046], [-6.374, -10.504, 10.975], [-2.551, -5.574, 10.973], [-2.528, -0.771, 11.05], [-2.484, -10.407, 11.072], [-5.966, -7.316, 11.137], [-6.057, -2.402, 11.182], [-5.956, -12.137, 11.146], [-2.871, -7.227, 11.103], [-2.888, -2.438, 11.171], [-2.828, -12.08, 11.206], [-4.4, -7.61, 11.353], [-4.472, -2.669, 11.53], [-4.396, -12.374, 11.416], [0.097, -5.214, 11.459], [-0.131, 0.248, 11.302], [-0.01, -9.666, 11.555], [-7.359, -9.76, 12.185], [-7.297, -4.894, 12.129], [-7.576, -14.427, 12.113], [-1.498, -9.503, 12.21], [-1.386, -4.888, 12.033], [-1.496, -14.566, 12.244], [-6.724, -8.18, 12.408], [-7.097, -3.202, 12.252], [-6.785, -12.892, 12.492], [-1.957, -7.82, 12.425], [-1.78, -3.245, 12.178], [-2.142, -12.944, 12.593], [-13.913, -16.699, 14.3], [-11.359, -15.711, 14.211], [-8.72, -14.98, 14.122], [-14.908, -14.174, 14.11], [-13.069, -19.285, 14.314], [-10.538, -18.265, 14.162], [-16.59, -17.47, 14.16], [-14.587, -22.601, 14.17], [-12.005, -21.918, 14.144], [-9.507, -20.882, 14.057], [-15.668, -20.107, 14.267], [-13.507, -25.208, 14.327], [-10.906, -24.47, 14.373], [-8.363, -23.482, 14.428], [-12.423, -13.22, 14.164], [-9.747, -26.874, 14.142], [-16.111, -25.92, 13.882], [-15.82, -15.793, 16.208], [-13.209, -14.937, 16.211], [-10.546, -14.136, 16.232], [-7.962, -13.245, 16.138], [-14.83, -18.397, 16.26], [-12.171, -17.526, 16.258], [-9.516, -16.714, 16.195], [-16.388, -21.795, 16.281], [-13.754, -21.024, 16.199], [-11.18, -20.099, 16.195], [-8.615, -19.265, 16.155], [-15.335, -24.435, 16.209], [-12.745, -23.537, 16.259], [-10.142, -22.636, 16.266], [-14.272, -26.969, 16.188], [-11.666, -26.154, 16.286], [-9.042, -25.318, 16.249], [-14.008, -16.708, 18.206], [-11.4, -15.853, 18.206], [-8.792, -14.998, 18.206], [-15.051, -14.143, 18.206], [-12.964, -19.273, 18.206], [-10.357, -18.418, 18.206], [-16.616, -17.563, 18.206], [-14.529, -22.693, 18.206], [-11.921, -21.838, 18.206], [-9.313, -20.983, 18.206], [-15.572, -20.128, 18.206], [-13.486, -25.258, 18.206], [-10.878, -24.403, 18.206], [-8.27, -23.548, 18.206], [-12.443, -13.288, 18.206], [-9.835, -26.968, 18.206], [-16.094, -26.113, 18.206], [-15.833, -15.853, 20.169], [-13.225, -14.998, 20.169], [-10.617, -14.143, 20.169], [-8.009, -13.288, 20.169], [-14.79, -18.418, 20.169], [-12.182, -17.563, 20.169], [-9.574, -16.708, 20.169], [-16.355, -21.838, 20.169], [-13.747, -20.983, 20.169], [-11.139, -20.128, 20.169], [-8.531, -19.273, 20.169], [-15.312, -24.403, 20.169], [-12.704, -23.548, 20.169], [-10.096, -22.693, 20.169], [-14.268, -26.968, 20.169], [-11.661, -26.113, 20.169], [-9.053, -25.258, 20.169]]}, "run_times": ["search of a film's placings with PET-MAD (158 atoms): 211 s on 16 vCPUs (AMD EPYC).", "r²SCAN+rVV10 relaxation of a slab, 5 runs (68 to 158 atoms): 57 to 985 s each on 16 vCPUs (AMD EPYC, Intel Xeon).", "r²SCAN+rVV10 levels of a slab (158 atoms): 109 s on 16 vCPUs (AMD EPYC)."]}